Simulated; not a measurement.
{"series": "H₂ molecules in amorphous In–Ga–Zn oxides with In:Zn = 2:1", "what_changes": "Ga's share of the cations, and the rate of cooling where the members' names differ in it", "about": "These values are gathered from the members' own records, and the series may have further members that aren't given here. A pair of members is compared in the methods that have both. The methods disagree on it if two put it in opposite orders, each by more than any stated margin, and it's otherwise too close to tell if one is within that margin. Signs are counted likewise. A percentage is null where the mean size is within the margin. Agreement between methods doesn't show that they're right.", "quantities": [{"quantity": "the mean over sites of the formation energy at charge 0, where H₂ stays whole, in eV", "methods_and_checks": ["Plane-wave PAW DFT, in periodic amorphous cells of about 72 metal atoms that a learned potential quenched and r²SCAN relaxed. r²SCAN found the structures, and the hybrids are single points there. DD-PBE0 has 1/ε∞ of exact exchange, and HISS is a double range-separated hybrid. \"HSE06, relaxed\" is no single point, but has each structure converged again in HSE06. At each charge DFT relaxed starting structures about the site, and for a full shell that stayed there a learned potential proposed more. The lowest form at the site was taken, which needn't be the lowest in the cell. Where hops were searched, it then settled, step by step, into any lower minimum that it reaches with its electrons kept, either over less than 0.2 eV or, if that minimum is no hop away, by a way no higher than its lowest hop. Values are for the settled form unless they say otherwise. Only intact H₂ was searched, and a split pair may lie lower. Its turning is treated as a harmonic vibration, which is crude in a wide void. A formation energy has the Fermi level at the conduction edge, counts O from ½O₂ and H from ½H₂ at rest, and has Kumagai and Oba's correction for a charge's images. A level (q/q′) is the Fermi level at which those charges tie. Levels are counted from the same method's conduction edge in the perfect cell, with its atoms at rest, so a negative one is in the gap and a positive one in the band. A site that has no such form, as one that traps nothing, has no value. Two sites of a cell that give the same values, as where they lead to one form, count once. The methods share their sites, so they can agree on a difference that is only the sites' scatter, and the margin is only about one standard error of a difference. From each method's conduction edge, 29 levels lay on average 0.57 eV higher in r²SCAN than in the RPA with G₀W₀'s edge, and 0.40 higher in HSE06 (19 and 14% of G₀W₀'s gap). DD-PBE0's and HISS's differed from the RPA's by 2 and 5% of it (root mean squares), though their gaps are 17% wider. In a larger sample r²SCAN's offset from the RPA was about 60% greater in Ga₂O₃ than in In-rich films, and HSE06's 35% (from seven and eight levels), so both probably understate a fall in levels with Ga. Shallow forms may ionise in a larger cell, and are commonest in films with little Ga. We found no measured energy of H₂ in such a film, so that is unchecked. In crystalline ZnO, r²SCAN's harmonic H–H stretch was 1.4% under the one that measured lines imply."], "members": [{"member": "In:Ga:Zn = 2:0:1, cooled at 30 K/ps", "note": "Over 4 of 8 sites, with a standard error of about 0.03.", "r²SCAN": 0.25, "HSE06": 0.36, "DD-PBE0": 0.35, "HISS": 0.27, "HSE06, relaxed": 0.36}, {"member": "In:Ga:Zn = 2:1:1, cooled at 10 K/ps", "note": "Over 7 of 8 sites, with a standard error of about 0.06.", "r²SCAN": 0.15, "HSE06": 0.25, "DD-PBE0": 0.24, "HISS": 0.18, "HSE06, relaxed": 0.26}, {"member": "In:Ga:Zn = 2:2:1, cooled at 10 K/ps", "note": "Over 8 of 8 sites, with a standard error of about 0.04.", "r²SCAN": 0.09, "HSE06": 0.21, "DD-PBE0": 0.19, "HISS": 0.16, "HSE06, relaxed": 0.21}, {"member": "In:Ga:Zn = 2:3:1, cooled at 10 K/ps", "note": "Over 8 of 8 sites, with a standard error of about 0.05.", "r²SCAN": 0.16, "HSE06": 0.27, "DD-PBE0": 0.25, "HISS": 0.21, "HSE06, relaxed": 0.27}], "agreement": {"margin": 0.09, "all methods": {"on_each_member's_sign": {"agree": 3, "disagree": 0, "too_close_to_tell": 1}, "on_each_pair's_order": {"agree": 1, "disagree": 0, "too_close_to_tell": 5}}, "HSE06 against r²SCAN": {"on_each_member's_sign": {"agree": 3, "disagree": 0, "too_close_to_tell": 1}, "on_each_pair's_order": {"agree": 2, "disagree": 0, "too_close_to_tell": 4}, "mean_difference": 0.11, "mean_absolute_difference_as_percent_of_the_mean_size": 67.7, "mean_absolute_difference_in_changes_between_members_as_percent_of_their_mean_size": null}, "DD-PBE0 against r²SCAN": {"on_each_member's_sign": {"agree": 3, "disagree": 0, "too_close_to_tell": 1}, "on_each_pair's_order": {"agree": 2, "disagree": 0, "too_close_to_tell": 4}, "mean_difference": 0.095, "mean_absolute_difference_as_percent_of_the_mean_size": 58.5, "mean_absolute_difference_in_changes_between_members_as_percent_of_their_mean_size": null}, "HISS against r²SCAN": {"on_each_member's_sign": {"agree": 3, "disagree": 0, "too_close_to_tell": 1}, "on_each_pair's_order": {"agree": 1, "disagree": 0, "too_close_to_tell": 5}, "mean_difference": 0.0425, "mean_absolute_difference_as_percent_of_the_mean_size": 26.2, "mean_absolute_difference_in_changes_between_members_as_percent_of_their_mean_size": null}, "HSE06, relaxed against r²SCAN": {"on_each_member's_sign": {"agree": 3, "disagree": 0, "too_close_to_tell": 1}, "on_each_pair's_order": {"agree": 2, "disagree": 0, "too_close_to_tell": 4}, "mean_difference": 0.113, "mean_absolute_difference_as_percent_of_the_mean_size": 69.2, "mean_absolute_difference_in_changes_between_members_as_percent_of_their_mean_size": null}}}, {"quantity": "the mean over sites of the barrier of the lowest hop found at charge 0 (from H₂ to one H on metal and a hydroxyl), in eV", "methods_and_checks": ["Plane-wave PAW DFT, in periodic amorphous cells of about 72 metal atoms that a learned potential quenched and r²SCAN relaxed. r²SCAN found the structures, and the hybrids are single points there. DD-PBE0 has 1/ε∞ of exact exchange, and HISS is a double range-separated hybrid. \"HSE06, relaxed\" is no single point, but has each structure converged again in HSE06. At each charge DFT relaxed starting structures about the site, and for a full shell that stayed there a learned potential proposed more. The lowest form at the site was taken, which needn't be the lowest in the cell. Where hops were searched, it then settled, step by step, into any lower minimum that it reaches with its electrons kept, either over less than 0.2 eV or, if that minimum is no hop away, by a way no higher than its lowest hop. Values are for the settled form unless they say otherwise. Only intact H₂ was searched, and a split pair may lie lower. Its turning is treated as a harmonic vibration, which is crude in a wide void. A hop moves an O or H by over 1.5 Å to another site, or changes what an H is bonded to. It keeps any trapped electrons at every minimum and saddle on its way, and in r²SCAN has a barrier back of at least 0.15 eV. Its barrier is r²SCAN's highest saddle over the start, with no zero-point energy or correction for images. Where it has several, those within 0.1 eV of that one were tested too, and some lower ones, as where its prefactor is large. Its rate adds the waiting time over any of them that lengthens the wait by a quarter or more in some method. An untested one may still be the slowest. A rate is along that one way, and counts no time in any minimum but the start. A hop's end may fall further. A single hop may be undone, so these aren't the activation energies of diffusion. A hop is a site's lowest of its sort in r²SCAN, even where the defect would sooner ionise. A site has no value where none of that sort was converged, and may have none where its search suggests a lower one, so those that have one needn't be typical. Nor has it one in a method in which the hop is shallow, with a filled level at its start or a counted saddle over the conduction edge or within 0.3 eV of it. Two sites of a cell that give the same values, as where they lead to one form, count once. The methods share their sites, so they can agree on a difference that is only the sites' scatter, and the margin is only about one standard error of a difference. Against the RPA at the same structures, 36 barriers of defects with H were on average 12% lower in r²SCAN, and 7 to 8% in HSE06 and DD-PBE0, while HISS's scattered by 12%. For 24 of bare vacancies, the root mean square difference was 5% in HSE06 and DD-PBE0, 10% in r²SCAN and 14% in HISS. Converged again in cells eight times as large, in r²SCAN at the lower cutoff, 61 barriers moved by 0.10 eV (root mean square; 12% of their mean), and most where the defect rearranges the film widely. Nine more had saddles whose filled level lay over r²SCAN's conduction edge or within 0.3 eV of it, and at least four of those ionised. Even with their electrons kept at the defect, the nine fell by 25% on average (17% in HSE06 at those structures), and two by over 75%. We found no measured barrier or rate that is known to be this defect's, so these values are unchecked. Models of films' anneals and transistors' drift that were built on like calculations have missed their tests against measurements."], "members": [{"member": "In:Ga:Zn = 2:0:1, cooled at 30 K/ps", "note": "Over 4 of 8 sites, with a standard error of about 0.06.", "r²SCAN": 0.54, "HSE06": 0.52, "DD-PBE0": 0.53, "HISS": 0.61, "HSE06, relaxed": 0.53}, {"member": "In:Ga:Zn = 2:1:1, cooled at 10 K/ps", "note": "Over 7 of 8 sites, with a standard error of about 0.07.", "r²SCAN": 0.5, "HSE06": 0.53, "DD-PBE0": 0.55, "HISS": 0.66, "HSE06, relaxed": 0.53}, {"member": "In:Ga:Zn = 2:2:1, cooled at 10 K/ps", "note": "Over 8 of 8 sites, with a standard error of about 0.11.", "r²SCAN": 0.68, "HSE06": 0.7, "DD-PBE0": 0.71, "HISS": 0.79, "HSE06, relaxed": 0.7}, {"member": "In:Ga:Zn = 2:3:1, cooled at 10 K/ps", "note": "Over 8 of 8 sites, with a standard error of about 0.09.", "r²SCAN": 0.6, "HSE06": 0.62, "DD-PBE0": 0.63, "HISS": 0.68, "HSE06, relaxed": 0.63}], "agreement": {"margin": 0.15, "all methods": {"on_each_member's_sign": {"agree": 4, "disagree": 0}, "on_each_pair's_order": {"agree": 0, "disagree": 0, "too_close_to_tell": 6}}, "HSE06 against r²SCAN": {"on_each_member's_sign": {"agree": 4, "disagree": 0}, "on_each_pair's_order": {"agree": 1, "disagree": 0, "too_close_to_tell": 5}, "mean_difference": 0.0125, "mean_absolute_difference_as_percent_of_the_mean_size": 3.9, "mean_absolute_difference_in_changes_between_members_as_percent_of_their_mean_size": null}, "DD-PBE0 against r²SCAN": {"on_each_member's_sign": {"agree": 4, "disagree": 0}, "on_each_pair's_order": {"agree": 1, "disagree": 0, "too_close_to_tell": 5}, "mean_difference": 0.025, "mean_absolute_difference_as_percent_of_the_mean_size": 5.2, "mean_absolute_difference_in_changes_between_members_as_percent_of_their_mean_size": null}, "HISS against r²SCAN": {"on_each_member's_sign": {"agree": 4, "disagree": 0}, "on_each_pair's_order": {"agree": 0, "disagree": 0, "too_close_to_tell": 6}, "mean_difference": 0.105, "mean_absolute_difference_as_percent_of_the_mean_size": 18.1, "mean_absolute_difference_in_changes_between_members_as_percent_of_their_mean_size": null}, "HSE06, relaxed against r²SCAN": {"on_each_member's_sign": {"agree": 4, "disagree": 0}, "on_each_pair's_order": {"agree": 1, "disagree": 0, "too_close_to_tell": 5}, "mean_difference": 0.0175, "mean_absolute_difference_as_percent_of_the_mean_size": 3.9, "mean_absolute_difference_in_changes_between_members_as_percent_of_their_mean_size": null}}}, {"quantity": "the mean over sites of log10 of the rate per second of the lowest hop found at charge 0 (from H₂ to one H on metal and a hydroxyl), at 400 °C", "methods_and_checks": ["Plane-wave PAW DFT, in periodic amorphous cells of about 72 metal atoms that a learned potential quenched and r²SCAN relaxed. r²SCAN found the structures, and the hybrids are single points there. DD-PBE0 has 1/ε∞ of exact exchange, and HISS is a double range-separated hybrid. \"HSE06, relaxed\" is no single point, but has each structure converged again in HSE06. At each charge DFT relaxed starting structures about the site, and for a full shell that stayed there a learned potential proposed more. The lowest form at the site was taken, which needn't be the lowest in the cell. Where hops were searched, it then settled, step by step, into any lower minimum that it reaches with its electrons kept, either over less than 0.2 eV or, if that minimum is no hop away, by a way no higher than its lowest hop. Values are for the settled form unless they say otherwise. Only intact H₂ was searched, and a split pair may lie lower. Its turning is treated as a harmonic vibration, which is crude in a wide void. A hop moves an O or H by over 1.5 Å to another site, or changes what an H is bonded to. It keeps any trapped electrons at every minimum and saddle on its way, and in r²SCAN has a barrier back of at least 0.15 eV. Its barrier is r²SCAN's highest saddle over the start, with no zero-point energy or correction for images. Where it has several, those within 0.1 eV of that one were tested too, and some lower ones, as where its prefactor is large. Its rate adds the waiting time over any of them that lengthens the wait by a quarter or more in some method. An untested one may still be the slowest. A rate is along that one way, and counts no time in any minimum but the start. A hop's end may fall further. A single hop may be undone, so these aren't the activation energies of diffusion. A hop is a site's lowest of its sort in r²SCAN, even where the defect would sooner ionise. A site has no value where none of that sort was converged, and may have none where its search suggests a lower one, so those that have one needn't be typical. Nor has it one in a method in which the hop is shallow, with a filled level at its start or a counted saddle over the conduction edge or within 0.3 eV of it. Rates are from harmonic transition-state theory with quantum modes and no thermal expansion, times Skodje and Truhlar's tunnelling factor for a parabolic barrier. A prefactor is one saddle's rate divided by exp(−barrier/kT), so it includes the zero-point energy, which the barrier leaves out. Every method's rate has r²SCAN's prefactor, in which any other mode within 15 cm⁻¹ of zero counts as 15. Two sites of a cell that give the same values, as where they lead to one form, count once. The methods share their sites, so they can agree on a difference that is only the sites' scatter, and the margin is only about one standard error of a difference. Against the RPA at the same structures, 36 barriers of defects with H were on average 12% lower in r²SCAN, and 7 to 8% in HSE06 and DD-PBE0, while HISS's scattered by 12%. For 24 of bare vacancies, the root mean square difference was 5% in HSE06 and DD-PBE0, 10% in r²SCAN and 14% in HISS. Converged again in cells eight times as large, in r²SCAN at the lower cutoff, 61 barriers moved by 0.10 eV (root mean square; 12% of their mean), and most where the defect rearranges the film widely. Nine more had saddles whose filled level lay over r²SCAN's conduction edge or within 0.3 eV of it, and at least four of those ionised. Even with their electrons kept at the defect, the nine fell by 25% on average (17% in HSE06 at those structures), and two by over 75%. We found no measured barrier or rate that is known to be this defect's, so these values are unchecked. Models of films' anneals and transistors' drift that were built on like calculations have missed their tests against measurements."], "members": [{"member": "In:Ga:Zn = 2:0:1, cooled at 30 K/ps", "note": "Over 4 of 8 sites, with a standard error of about 0.50.", "r²SCAN": 8.3, "HSE06": 8.5, "DD-PBE0": 8.4, "HISS": 7.8, "HSE06, relaxed": 8.4}, {"member": "In:Ga:Zn = 2:1:1, cooled at 10 K/ps", "note": "Over 7 of 8 sites, with a standard error of about 0.65.", "r²SCAN": 8.8, "HSE06": 8.6, "DD-PBE0": 8.5, "HISS": 7.6, "HSE06, relaxed": 8.6}, {"member": "In:Ga:Zn = 2:2:1, cooled at 10 K/ps", "note": "Over 8 of 8 sites, with a standard error of about 0.76.", "r²SCAN": 7.3, "HSE06": 7.3, "DD-PBE0": 7.2, "HISS": 6.6, "HSE06, relaxed": 7.3}, {"member": "In:Ga:Zn = 2:3:1, cooled at 10 K/ps", "note": "Over 8 of 8 sites, with a standard error of about 0.69.", "r²SCAN": 7.7, "HSE06": 7.6, "DD-PBE0": 7.5, "HISS": 7.1, "HSE06, relaxed": 7.5}], "agreement": {"margin": 1.07, "all methods": {"on_each_member's_sign": {"agree": 4, "disagree": 0}, "on_each_pair's_order": {"agree": 0, "disagree": 0, "too_close_to_tell": 6}}, "HSE06 against r²SCAN": {"on_each_member's_sign": {"agree": 4, "disagree": 0}, "on_each_pair's_order": {"agree": 1, "disagree": 0, "too_close_to_tell": 5}, "mean_difference": -0.025, "mean_absolute_difference_as_percent_of_the_mean_size": 1.6, "mean_absolute_difference_in_changes_between_members_as_percent_of_their_mean_size": null}, "DD-PBE0 against r²SCAN": {"on_each_member's_sign": {"agree": 4, "disagree": 0}, "on_each_pair's_order": {"agree": 1, "disagree": 0, "too_close_to_tell": 5}, "mean_difference": -0.125, "mean_absolute_difference_as_percent_of_the_mean_size": 2.2, "mean_absolute_difference_in_changes_between_members_as_percent_of_their_mean_size": null}, "HISS against r²SCAN": {"on_each_member's_sign": {"agree": 4, "disagree": 0}, "on_each_pair's_order": {"agree": 0, "disagree": 0, "too_close_to_tell": 6}, "mean_difference": -0.75, "mean_absolute_difference_as_percent_of_the_mean_size": 9.3, "mean_absolute_difference_in_changes_between_members_as_percent_of_their_mean_size": null}, "HSE06, relaxed against r²SCAN": {"on_each_member's_sign": {"agree": 4, "disagree": 0}, "on_each_pair's_order": {"agree": 2, "disagree": 0, "too_close_to_tell": 4}, "mean_difference": -0.075, "mean_absolute_difference_as_percent_of_the_mean_size": 1.6, "mean_absolute_difference_in_changes_between_members_as_percent_of_their_mean_size": null}}}, {"quantity": "the mean over sites of the barrier of the lowest hop found at charge 0 (H₂ moves to another place), in eV", "methods_and_checks": ["Plane-wave PAW DFT, in periodic amorphous cells of about 72 metal atoms that a learned potential quenched and r²SCAN relaxed. r²SCAN found the structures, and the hybrids are single points there. DD-PBE0 has 1/ε∞ of exact exchange, and HISS is a double range-separated hybrid. \"HSE06, relaxed\" is no single point, but has each structure converged again in HSE06. At each charge DFT relaxed starting structures about the site, and for a full shell that stayed there a learned potential proposed more. The lowest form at the site was taken, which needn't be the lowest in the cell. Where hops were searched, it then settled, step by step, into any lower minimum that it reaches with its electrons kept, either over less than 0.2 eV or, if that minimum is no hop away, by a way no higher than its lowest hop. Values are for the settled form unless they say otherwise. Only intact H₂ was searched, and a split pair may lie lower. Its turning is treated as a harmonic vibration, which is crude in a wide void. A hop moves an O or H by over 1.5 Å to another site, or changes what an H is bonded to. It keeps any trapped electrons at every minimum and saddle on its way, and in r²SCAN has a barrier back of at least 0.15 eV. Its barrier is r²SCAN's highest saddle over the start, with no zero-point energy or correction for images. Where it has several, those within 0.1 eV of that one were tested too, and some lower ones, as where its prefactor is large. Its rate adds the waiting time over any of them that lengthens the wait by a quarter or more in some method. An untested one may still be the slowest. A rate is along that one way, and counts no time in any minimum but the start. A hop's end may fall further. A single hop may be undone, so these aren't the activation energies of diffusion. A hop is a site's lowest of its sort in r²SCAN, even where the defect would sooner ionise. A site has no value where none of that sort was converged, and may have none where its search suggests a lower one, so those that have one needn't be typical. Nor has it one in a method in which the hop is shallow, with a filled level at its start or a counted saddle over the conduction edge or within 0.3 eV of it. Two sites of a cell that give the same values, as where they lead to one form, count once. The methods share their sites, so they can agree on a difference that is only the sites' scatter, and the margin is only about one standard error of a difference. Against the RPA at the same structures, 36 barriers of defects with H were on average 12% lower in r²SCAN, and 7 to 8% in HSE06 and DD-PBE0, while HISS's scattered by 12%. For 24 of bare vacancies, the root mean square difference was 5% in HSE06 and DD-PBE0, 10% in r²SCAN and 14% in HISS. Converged again in cells eight times as large, in r²SCAN at the lower cutoff, 61 barriers moved by 0.10 eV (root mean square; 12% of their mean), and most where the defect rearranges the film widely. Nine more had saddles whose filled level lay over r²SCAN's conduction edge or within 0.3 eV of it, and at least four of those ionised. Even with their electrons kept at the defect, the nine fell by 25% on average (17% in HSE06 at those structures), and two by over 75%. We found no measured barrier or rate that is known to be this defect's, so these values are unchecked. Models of films' anneals and transistors' drift that were built on like calculations have missed their tests against measurements."], "members": [{"member": "In:Ga:Zn = 2:1:1, cooled at 10 K/ps", "note": "Over 6 of 8 sites, with a standard error of about 0.13.", "r²SCAN": 0.96, "HSE06": 0.97, "DD-PBE0": 0.97, "HISS": 1.01, "HSE06, relaxed": 0.97}, {"member": "In:Ga:Zn = 2:2:1, cooled at 10 K/ps", "note": "Over 6 of 8 sites, with a standard error of about 0.05.", "r²SCAN": 0.62, "HSE06": 0.62, "DD-PBE0": 0.62, "HISS": 0.63, "HSE06, relaxed": 0.62}, {"member": "In:Ga:Zn = 2:3:1, cooled at 10 K/ps", "note": "Over 8 of 8 sites, with a standard error of about 0.16.", "r²SCAN": 1.01, "HSE06": 1.01, "DD-PBE0": 1.01, "HISS": 1.05, "HSE06, relaxed": 1.01}], "agreement": {"margin": 0.23, "all methods": {"on_each_member's_sign": {"agree": 3, "disagree": 0}, "on_each_pair's_order": {"agree": 2, "disagree": 0, "too_close_to_tell": 1}}, "HSE06 against r²SCAN": {"on_each_member's_sign": {"agree": 3, "disagree": 0}, "on_each_pair's_order": {"agree": 2, "disagree": 0, "too_close_to_tell": 1}, "mean_difference": 0.00333, "mean_absolute_difference_as_percent_of_the_mean_size": 0.4, "mean_absolute_difference_in_changes_between_members_as_percent_of_their_mean_size": 2.6}, "DD-PBE0 against r²SCAN": {"on_each_member's_sign": {"agree": 3, "disagree": 0}, "on_each_pair's_order": {"agree": 2, "disagree": 0, "too_close_to_tell": 1}, "mean_difference": 0.00333, "mean_absolute_difference_as_percent_of_the_mean_size": 0.4, "mean_absolute_difference_in_changes_between_members_as_percent_of_their_mean_size": 2.6}, "HISS against r²SCAN": {"on_each_member's_sign": {"agree": 3, "disagree": 0}, "on_each_pair's_order": {"agree": 2, "disagree": 0, "too_close_to_tell": 1}, "mean_difference": 0.0333, "mean_absolute_difference_as_percent_of_the_mean_size": 3.9, "mean_absolute_difference_in_changes_between_members_as_percent_of_their_mean_size": 10.3}, "HSE06, relaxed against r²SCAN": {"on_each_member's_sign": {"agree": 3, "disagree": 0}, "on_each_pair's_order": {"agree": 2, "disagree": 0, "too_close_to_tell": 1}, "mean_difference": 0.00333, "mean_absolute_difference_as_percent_of_the_mean_size": 0.4, "mean_absolute_difference_in_changes_between_members_as_percent_of_their_mean_size": 2.6}}}, {"quantity": "the mean over sites of log10 of the rate per second of the lowest hop found at charge 0 (H₂ moves to another place), at 400 °C", "methods_and_checks": ["Plane-wave PAW DFT, in periodic amorphous cells of about 72 metal atoms that a learned potential quenched and r²SCAN relaxed. r²SCAN found the structures, and the hybrids are single points there. DD-PBE0 has 1/ε∞ of exact exchange, and HISS is a double range-separated hybrid. \"HSE06, relaxed\" is no single point, but has each structure converged again in HSE06. At each charge DFT relaxed starting structures about the site, and for a full shell that stayed there a learned potential proposed more. The lowest form at the site was taken, which needn't be the lowest in the cell. Where hops were searched, it then settled, step by step, into any lower minimum that it reaches with its electrons kept, either over less than 0.2 eV or, if that minimum is no hop away, by a way no higher than its lowest hop. Values are for the settled form unless they say otherwise. Only intact H₂ was searched, and a split pair may lie lower. Its turning is treated as a harmonic vibration, which is crude in a wide void. A hop moves an O or H by over 1.5 Å to another site, or changes what an H is bonded to. It keeps any trapped electrons at every minimum and saddle on its way, and in r²SCAN has a barrier back of at least 0.15 eV. Its barrier is r²SCAN's highest saddle over the start, with no zero-point energy or correction for images. Where it has several, those within 0.1 eV of that one were tested too, and some lower ones, as where its prefactor is large. Its rate adds the waiting time over any of them that lengthens the wait by a quarter or more in some method. An untested one may still be the slowest. A rate is along that one way, and counts no time in any minimum but the start. A hop's end may fall further. A single hop may be undone, so these aren't the activation energies of diffusion. A hop is a site's lowest of its sort in r²SCAN, even where the defect would sooner ionise. A site has no value where none of that sort was converged, and may have none where its search suggests a lower one, so those that have one needn't be typical. Nor has it one in a method in which the hop is shallow, with a filled level at its start or a counted saddle over the conduction edge or within 0.3 eV of it. Rates are from harmonic transition-state theory with quantum modes and no thermal expansion, times Skodje and Truhlar's tunnelling factor for a parabolic barrier. A prefactor is one saddle's rate divided by exp(−barrier/kT), so it includes the zero-point energy, which the barrier leaves out. Every method's rate has r²SCAN's prefactor, in which any other mode within 15 cm⁻¹ of zero counts as 15. Two sites of a cell that give the same values, as where they lead to one form, count once. The methods share their sites, so they can agree on a difference that is only the sites' scatter, and the margin is only about one standard error of a difference. Against the RPA at the same structures, 36 barriers of defects with H were on average 12% lower in r²SCAN, and 7 to 8% in HSE06 and DD-PBE0, while HISS's scattered by 12%. For 24 of bare vacancies, the root mean square difference was 5% in HSE06 and DD-PBE0, 10% in r²SCAN and 14% in HISS. Converged again in cells eight times as large, in r²SCAN at the lower cutoff, 61 barriers moved by 0.10 eV (root mean square; 12% of their mean), and most where the defect rearranges the film widely. Nine more had saddles whose filled level lay over r²SCAN's conduction edge or within 0.3 eV of it, and at least four of those ionised. Even with their electrons kept at the defect, the nine fell by 25% on average (17% in HSE06 at those structures), and two by over 75%. We found no measured barrier or rate that is known to be this defect's, so these values are unchecked. Models of films' anneals and transistors' drift that were built on like calculations have missed their tests against measurements."], "members": [{"member": "In:Ga:Zn = 2:1:1, cooled at 10 K/ps", "note": "Over 6 of 8 sites, with a standard error of about 1.00.", "r²SCAN": 5.3, "HSE06": 5.2, "DD-PBE0": 5.2, "HISS": 4.9, "HSE06, relaxed": 5.3}, {"member": "In:Ga:Zn = 2:2:1, cooled at 10 K/ps", "note": "Over 6 of 8 sites, with a standard error of about 0.58.", "r²SCAN": 7.8, "HSE06": 7.9, "DD-PBE0": 7.9, "HISS": 7.8, "HSE06, relaxed": 7.9}, {"member": "In:Ga:Zn = 2:3:1, cooled at 10 K/ps", "note": "Over 8 of 8 sites, with a standard error of about 1.21.", "r²SCAN": 4.9, "HSE06": 4.9, "DD-PBE0": 4.9, "HISS": 4.6, "HSE06, relaxed": 4.9}], "agreement": {"margin": 1.71, "all methods": {"on_each_member's_sign": {"agree": 3, "disagree": 0}, "on_each_pair's_order": {"agree": 2, "disagree": 0, "too_close_to_tell": 1}}, "HSE06 against r²SCAN": {"on_each_member's_sign": {"agree": 3, "disagree": 0}, "on_each_pair's_order": {"agree": 2, "disagree": 0, "too_close_to_tell": 1}, "mean_difference": 0.0, "mean_absolute_difference_as_percent_of_the_mean_size": 1.1, "mean_absolute_difference_in_changes_between_members_as_percent_of_their_mean_size": 6.9}, "DD-PBE0 against r²SCAN": {"on_each_member's_sign": {"agree": 3, "disagree": 0}, "on_each_pair's_order": {"agree": 2, "disagree": 0, "too_close_to_tell": 1}, "mean_difference": 0.0, "mean_absolute_difference_as_percent_of_the_mean_size": 1.1, "mean_absolute_difference_in_changes_between_members_as_percent_of_their_mean_size": 6.9}, "HISS against r²SCAN": {"on_each_member's_sign": {"agree": 3, "disagree": 0}, "on_each_pair's_order": {"agree": 2, "disagree": 0, "too_close_to_tell": 1}, "mean_difference": -0.233, "mean_absolute_difference_as_percent_of_the_mean_size": 3.9, "mean_absolute_difference_in_changes_between_members_as_percent_of_their_mean_size": 13.8}, "HSE06, relaxed against r²SCAN": {"on_each_member's_sign": {"agree": 3, "disagree": 0}, "on_each_pair's_order": {"agree": 2, "disagree": 0, "too_close_to_tell": 1}, "mean_difference": 0.0333, "mean_absolute_difference_as_percent_of_the_mean_size": 0.6, "mean_absolute_difference_in_changes_between_members_as_percent_of_their_mean_size": 3.4}}}]}